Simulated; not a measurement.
{"material": "amorphous Zr₂Al₂O₇", "defect": "Mg in place of Al", "method": "These results are calculated by density functional theory, in the hybrid HSE06 unless a key names another functional. The film is modelled by 6 periodic cells, with no surface, which were chosen from 8 for a low energy and a wide gap. First the learned potential PET-MAD-S 1.6 quenched them from the melt at about 60 K/ps, with springs to keep hot anions from pairing. r²SCAN then aged each by keeping whichever of over 100 local disturbances lowered it, and r²SCAN+rVV10 relaxed it to zero stress. Plain r²SCAN then relaxed its atoms once more. Each site is a random Al atom of a cell. The film only relaxes about the defect, and isn't melted or annealed with it, so an impurity that was there during growth may be bonded otherwise. Our plane-wave PAW DFT code relaxed each charge at fixed volume and spin, first in r²SCAN (500 eV) from distorted starts and from the neighbouring charges' structures, and then in HSE06 (450 eV) from the best of those, at Γ. Spin–orbit coupling and zero-point motion are left out. Charged cells have Kumagai and Oba's correction, and vertical levels that of Gake et al., both in our own code, with the film's dielectric constants from perturbation theory in r²SCAN, at Γ in one to three of its cells.", "known_error": "In our tests, mostly on vacancies, H and main-group guests in oxides and nitrides, a site's thermodynamic level in HSE06 moved by 0.05 eV in VASP at the same structures (root mean square), by 0.2 in a cell four times as large, and by 0.2 with 60% more starts, which moved a mean of six sites by 0.1. Most hardly moved, and a few by 1 eV or more. Those starts moved HSE06's vertical levels by 0.4 eV, and formation energies in both HSE06 and r²SCAN by 0.2, apart from two sites in Si₃N₄. Where we compared them, HSE06's gaps of such cells lay from about 1.5 eV under measured ones (SiO₂ and AlN) to about 1 over (Nb₂O₅), so whether a level near an edge is in a real film's gap isn't settled.", "check_against_measurements": "In HSE06, eleven vertical levels in amorphous oxides were 0.9 eV from measured absorption, photoemission and detrapping energies (root mean square), which misses our bar of 0.6, though an absorption also has the attraction that these leave out. The error in a change was 1.2 eV, against 2.1 for predicting none. HSE06's thermodynamic levels in two silicate glasses failed against redox potentials in melts: under 80% of pairs were in order, and changes were worse than predicting none. A melt compensates each charge and these cells don't, and the errors follow the defect's charge, by about 1 eV for each unit.", "definitions": "A level is the Fermi level at which two relaxed charges are equal in energy, whatever barrier lies between them. A vertical level keeps the atoms of its first charge, and has no attraction between electron and hole. Each method's edges are its own highest filled and lowest empty levels of the same cell with nothing added. They can be tail states, and they and the film's own traps can lie on the miscoordinated atoms that a fast quench leaves. U is the level at which a charge gains an electron less that at which it loses one. It is given only at sites where every carrier is on or beside the defect, and the spin on the Mg changes in both steps with no bond between anions made or broken, so its mean needn't be the difference of the mean levels. A carrier counts as spread if under about half of it lies in a sphere of 15 atoms' volume. So small a cell can't hold a shallow, hydrogen-like state. A state with no unpaired electron is spin-restricted. Each method has its own state of each charge, which is the lowest that it found, except that one with a spread carrier has to be 0.7 eV lower to count, and one with a carrier trapped elsewhere 0.5 eV. Charges that weren't tried can be lower, as the film itself can trap further carriers. A bond is any contact within 0.45 Å of the covalent radii's sum that no third atom bridges at over 80°. Formation energies have the Fermi level at the method's own valence edge, and exchange atoms with hcp Mg and fcc Al. They leave out what the glass itself gained, where undoing the defect shows a gain. If the Mg held all the change, its formal valence would be the charge plus 3. An atom's spin or share is that in its Voronoi cell.", "charges_tried": ["0", "−1"], "site": "1 of 6", "place_angstrom": [1.07, 5.98, 2.55], "bonds_of_the_Al_that_was_there_in_r2scan": "O at 1.82, O at 1.84, O at 1.89, O at 1.90, O at 1.95 Å", "the_host_cells_atoms_by_number_of_bonds_in_r2scan": {"Al": {"4": 6, "5": 12, "6": 2}, "O": {"3": 49, "4": 20, "5": 1}, "Zr": {"5": 1, "6": 5, "7": 11, "8": 3}}, "structure_before_relaxing_made_from_the_r2scan_host": {"lattice_angstrom": [[10.687, 0.014, -0.02], [0.013, 10.925, -0.003], [-0.019, -0.003, 10.468]], "positions_angstrom": {"Al1": [6.76, 8.61, 7.38], "Al2": [6.93, 5.65, 7.02], "Al3": [1.57, 10.05, 5.78], "Al4": [-0.47, 3.11, 3.59], "Al5": [4.49, 10.68, 9.73], "Al6": [6.2, 10.56, 2.06], "Al7": [4.22, 9.47, 6.69], "Al8": [9.28, 9.75, 7.52], "Al9": [1.66, 5.19, 5.63], "Al10": [7.29, 9.53, 4.71], "Al11": [7.59, 9.87, 10.31], "Al12": [4.49, 6.7, 8.56], "Al13": [7.41, 6.09, 4.16], "Al14": [9.52, 4.32, 1.08], "Al15": [3.92, 2.64, 0.07], "Al16": [9.47, 0.79, 5.26], "Al17": [6.32, 3.26, 4.87], "Al18": [4.49, 6.58, 5.16], "Al19": [0.92, 8.93, 2.6], "O20": [3.4, 10.61, 5.44], "O21": [5.0, 8.1, 7.64], "O22": [8.96, 2.8, 2.08], "O23": [4.42, 8.3, 1.84], "O24": [9.03, 2.48, 4.87], "O25": [7.28, 6.44, 2.33], "O26": [1.85, 5.67, 0.85], "O27": [8.64, 0.37, 6.73], "O28": [8.76, 5.89, 5.44], "O29": [1.59, 9.46, 4.12], "O30": [7.3, 7.07, 8.02], "O31": [1.84, 4.18, 7.26], "O32": [-0.1, 4.56, 2.58], "O33": [3.35, 9.39, 9.82], "O34": [4.6, 3.74, 5.22], "O35": [5.9, 10.43, 0.28], "O36": [7.5, 9.87, 8.48], "O37": [0.56, 0.66, 5.73], "O38": [7.86, 1.96, 8.69], "O39": [0.34, 3.85, 5.24], "O40": [8.67, 10.65, 4.12], "O41": [4.57, 6.05, 3.49], "O42": [3.37, 0.95, -0.08], "O43": [6.15, 1.55, 5.48], "O44": [7.76, 4.23, 10.83], "O45": [3.23, 2.04, 6.56], "O46": [9.56, 6.17, 0.76], "O47": [4.72, 6.81, 10.28], "O48": [3.39, 5.73, 6.22], "O49": [5.83, 9.82, 3.61], "O50": [10.38, 10.58, 8.75], "O51": [10.85, 1.46, 3.15], "O52": [6.22, 6.38, 5.51], "O53": [2.86, 2.98, 1.46], "O54": [1.32, 1.43, 8.67], "O55": [3.83, 11.28, 2.9], "O56": [-0.14, 3.57, 10.28], "O57": [8.04, 7.96, 3.96], "O58": [2.02, 7.59, 2.29], "O59": [8.65, 0.41, 0.11], "O60": [5.28, 2.63, 3.27], "O61": [5.44, 5.22, 8.05], "O62": [10.5, 7.3, 3.24], "O63": [6.11, 9.84, 6.15], "O64": [4.06, 8.25, 5.14], "O65": [10.73, 9.19, 6.3], "O66": [0.7, 6.62, 6.08], "O67": [2.1, 5.26, 3.86], "O68": [5.67, 2.58, 10.62], "O69": [5.45, 2.52, 7.94], "O70": [8.13, 8.13, -0.07], "O71": [1.08, 8.46, 9.91], "O72": [8.28, 4.87, 8.16], "O73": [7.13, 3.94, 6.31], "O74": [0.46, 0.96, 0.63], "O75": [10.11, 9.51, 1.95], "O76": [4.85, 10.79, 8.02], "O77": [7.09, 1.13, 2.26], "O78": [2.7, 6.63, 8.82], "O79": [5.02, 4.55, 1.55], "O80": [10.09, 2.78, 7.62], "O81": [0.17, 5.92, 8.7], "O82": [8.25, 8.75, 6.21], "O83": [7.69, 9.65, 1.75], "O84": [3.33, 3.76, 9.31], "O85": [1.99, 10.05, 1.59], "O86": [2.6, 2.41, 3.89], "O87": [2.4, 9.23, 7.21], "O88": [7.17, 4.32, 3.7], "O89": [9.74, 8.08, 8.17], "Zr90": [3.94, 3.85, 7.23], "Zr91": [2.01, 1.23, 2.18], "Zr92": [6.78, 3.53, 9.09], "Zr93": [1.47, 4.69, 9.6], "Zr94": [6.59, 0.8, 7.35], "Zr95": [9.14, 0.49, 2.08], "Zr96": [9.2, 3.98, 6.33], "Zr97": [3.71, 4.08, 3.12], "Zr98": [3.67, 9.29, 3.45], "Zr99": [9.92, 1.6, 9.38], "Zr100": [9.8, 7.68, 5.22], "Zr101": [2.82, 7.72, 0.36], "Zr102": [8.96, 6.59, 9.25], "Zr103": [1.26, 2.2, 6.86], "Zr104": [5.43, 6.49, 1.69], "Zr105": [4.16, 1.43, 4.74], "Zr106": [1.51, 10.52, 9.91], "Zr107": [8.81, 7.86, 1.89], "Zr108": [6.8, 3.1, 1.9], "Zr109": [1.06, 7.73, 7.9], "Mg110": [1.07, 5.98, 2.55]}}, "gap_in_hse06_ev": 5.54, "gap_in_r2scan_ev": 4.32, "levels": [{"charges": "0/−1", "above_valence_edge_in_hse06_ev": 0.89, "below_conduction_edge_in_hse06_ev": 4.65, "above_valence_edge_in_r2scan_ev": 0.14, "notes_on_hse06": ["Here the spin changes on the atoms beside the Mg, and hardly on the Mg itself."]}], "vertical_levels": [{"from_charge": "0", "to_charge": "−1", "above_valence_edge_in_hse06_ev": 2.48, "below_conduction_edge_in_hse06_ev": 3.06}], "states_in_hse06": [{"charge": "0", "unpaired_electrons": 1, "carriers": "on or beside the defect", "lowest_of_the_charges_tried_at_fermi_levels": "below 0.89 eV", "formation_energy_in_r2scan_ev": 3.0, "bonds_of_the_added_Mg": "O at 1.94, O at 2.01, O at 2.04, O at 2.09, O at 2.10 Å", "atoms_with_most_spin": [{"atom": "O67", "spin": 0.82, "from_the_added_atom_angstrom": 2.1, "bonds": "Al at 1.89, Mg at 2.10, Zr at 2.24 Å"}], "other_minima": [{"uncorrected_energy_over_this_in_hse06_ev": -0.32, "unpaired_electrons": 1, "carriers": "some trapped elsewhere in the film"}], "unpaired_electrons_tried_in_either_method": [1], "starts": {"HSE06": 4, "r²SCAN": 9}, "largest_force_ev_per_angstrom": 0.018, "relaxed_positions_of_atoms_that_moved_over_0.15_angstrom": {"Al9": [1.62, 5.19, 5.79], "O26": [2.0, 5.74, 0.7], "O41": [4.32, 6.01, 3.47], "O62": [10.44, 7.52, 3.3], "Mg110": [0.94, 6.06, 2.41]}}, {"charge": "−1", "unpaired_electrons": 0, "lowest_of_the_charges_tried_at_fermi_levels": "above 0.89 eV", "formation_energy_in_r2scan_ev": 3.14, "correction_included_in_hse06_ev": 0.1, "bonds_of_the_added_Mg": "O at 1.97, O at 2.00, O at 2.05, O at 2.07, O at 2.11 Å", "unpaired_electrons_tried_in_either_method": [0], "starts": {"HSE06": 1, "r²SCAN": 7}, "largest_force_ev_per_angstrom": 0.022, "relaxed_positions_of_atoms_that_moved_over_0.15_angstrom": {"O26": [1.98, 5.75, 0.73], "O58": [2.12, 7.74, 2.3], "O62": [10.47, 7.52, 3.3], "O67": [2.2, 5.16, 3.98]}}]}